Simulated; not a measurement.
{"formula": "Ba3SrCl4F4", "space_group": "P4mm", "property": "spin–orbit splittings at the band edges", "method": {"name": "r²SCAN with spin–orbit coupling", "program": "dft", "known_error": "In our tests on 11 semiconductors with no atom heavier than tellurium, r²SCAN's split-off energies were typically 5% under the measured ones (in Carrier and Wei, arXiv:cond-mat/0403409), while its gaps are usually too narrow, and its spin splittings have had only one test against measurement (Sakano et al., arXiv:1205.3005)."}, "notes": ["The bands, and so the gap, were made self-consistent with spin–orbit coupling, with no atom moved.", "The remaining notes are on the crystal's structure and ground state.", "The gap of a halide in r²SCAN is typically 25 to 35% too narrow, by our tests."], "structure": {"cell": {"a": 4.339, "c": 14.357}, "sites": [["Ba", "1a", 0, 0, 0], ["Ba", "1a", 0, 0, 0.4868], ["Ba", "1b", 0.5, 0.5, 0.6974], ["Sr", "1b", 0.5, 0.5, 0.1953], ["Cl", "1a", 0, 0, 0.2661], ["Cl", "1a", 0, 0, 0.7737], ["Cl", "1b", 0.5, 0.5, 0.4096], ["Cl", "1b", 0.5, 0.5, 0.925], ["F", "2c", 0.5, 0, 0.1044], ["F", "2c", 0.5, 0, 0.5924]], "relaxed_in": "r²SCAN", "starting_structure": "a calculated one from the Materials Project"}, "values": {"r²SCAN_gap_without_the_coupling_eV": 5.92, "r²SCAN_gap_with_the_coupling_eV": 5.87, "valence_top_at": "Γ", "conduction_bottom_at": "Γ", "valence_spin_splitting_meV": 0, "conduction_spin_splitting_meV": 0, "conduction_spin_splitting_coefficient_α_eV_Å": "under 0.05"}, "ground_state": {"method": "r²SCAN", "program": "dft", "energy_above_hull_meV_per_atom": 9, "magnetic_order": "none"}, "notes_on_the_results": {"notes": ["Without the coupling, the valence edge at Γ has three levels within 1.0 meV. With it, the second pair of levels there lies under 1 meV lower than the first, and the third 141 meV lower. The closest fit to one threefold level has a split-off energy of 140 meV. That doesn't count as a value, since without the coupling another level lies only 226 meV beyond them, and may be among those pairs.", "Without the coupling, the conduction edge isn't a threefold level that lies clear of the other bands, so it gets no split-off energy.", "Spins at the valence edge: the band's two branches lie within 1 meV of each other. At Γ the level is fourfold, or nearly, so no one linear coefficient describes it.", "Spins at the conduction edge: the band's two branches lie within 1 meV of each other. Near Γ they have no splitting that is linear in k, or one with a coefficient under 0.05 eV Å."]}, "run_times": {"this_property": ["r²SCAN+SOC single point with band energies (12 atoms, 32 k-points, with a search for the band edges over many further k-points): 75 s on 16 vCPUs (Intel Xeon)."]}}